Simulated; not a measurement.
{"formula": "Be2SeS", "space_group": "I-42d", "property": "point defect", "of": {"defect": "N on Se's site"}, "method": {"name": "HSE06 supercell at one k-point, with the atoms held where r²SCAN left them after a search in PBEsol, and corrected for its size", "program": "VASP 6.6.1, with our DFT code for the band gap and the permittivities, and pydefect 0.10.1 for the correction"}, "notes": ["Charges from +1 to −1 were calculated, in a supercell of 64 atoms whose images lie 10.0 Å apart. There, at one mean-value k-point, away from Γ, VASP relaxed eight defect structures with PBEsol, and then, with r²SCAN, the best at each charge that the defect held. A relaxation stops, often at its first step in the second functional, once it is predicted to gain under 4 meV more in the first or 8 meV in the second, and that gain is counted. One that runs out of steps may have up to 50 meV left. The size correction (after Kumagai and Oba) uses a static permittivity of 7.3.", "Only the nearest neighbours are listed, so longer bonds may be left out.", "The remaining notes are on the crystal's structure and ground state.", "The gap in r²SCAN is typically 20 to 30% too narrow, by our tests."], "caution": "Some of these results are doubtful; see the notes after them.", "structure": {"cell": {"a": 5.015, "c": 10.022}, "sites": [["Be", "8d", 0.268, 0.25, 0.125], ["Se", "4a", 0, 0, 0], ["S", "4b", 0, 0, 0.5]], "relaxed_in": "r²SCAN", "starting_structure": "a calculated one from the Alexandria database"}, "values": {"host_band_gap_eV": 3.7, "stable_charges": [0, -1], "transition_levels": [{"charges": "0/-1", "above_valence_band_eV": 0.14, "below_conduction_band_eV": 3.56, "kind": "shallow acceptor"}]}, "ground_state": {"method": "r²SCAN", "program": "our DFT code", "energy_above_hull_meV_per_atom": 10, "magnetic_order": "none"}, "notes_on_the_results": {"notes": ["VASP then ran HSE06 on two of the defect's structures and on the perfect cell, with the atoms held. Those are the states that were stable in r²SCAN or might become so, and the hybrid hasn't tested any other charge. The valence-band top is the perfect cell's highest level, moved by r²SCAN's step from its k-point to the true top, and the gap of 3.7 eV is HSE06's by our DFT code.", "As the Fermi level rises through the gap, the defect's charge goes from 0 to −1. (0/−1) is shallow: no deeper state of its hole was found, and a hydrogen-like model with a calculated band mass of 0.56 free-electron masses binds it by roughly 0.14 eV. No positive state was found to be stable in the gap.", "Counting from the valence-band top, the study from r²SCAN's energies, in the same gap, has (0/−1) shallow, about 0.14 eV from the valence-band top by a hydrogen-like model.", "At a charge of −1, it has 4 Be at 1.71 Å, where Se had 4 Be at 2.22 Å.", "In HSE06 some of the charge is in a band at a charge of 0, so that state is left out.", "These further numbers aren't settled. A state at a charge of 0 isn't counted, since some of the charge is in a band. If it is counted, then by HSE06's own states, at 0 and −1, (0/−1) lies 0.28 eV above the valence-band top. The energy of so spread a hole depends on the cell. At its one k-point, the perfect crystal's highest filled level lies 0.17 eV below the valence-band top, and the hole gains up to 0.13 eV by exchange with itself.", "A shallow level's depth isn't the hybrid's own, since the model takes its mass and permittivity from the study in r²SCAN. HSE06 often makes so wide a gap too narrow, by a few tenths of an eV or, in the widest, by over 2 eV, so levels may lie further from one edge or both than is given, and one just inside the true gap may be missed."], "on_the_method": {"known_error": "Only two deep acceptors' levels were checked, which were 0.06 and 0.13 eV deeper than measured."}}, "run_times": {"this_property": ["Our DFT code, r²SCAN single point (8 atoms, 75 k-points): 5 s on 4 vCPUs (Intel Xeon).", "Our DFT code, HSE06 single point with band energies (8 atoms, 75 k-points, bands at 1 k-point): 10 s on 16 vCPUs (AMD EPYC).", "Our DFT code, r²SCAN single point with band energies (8 atoms, 147 k-points, bands at 4 k-points): 6 s on 4 vCPUs (Intel Xeon).", "Our DFT code, r²SCAN DFPT Γ-point phonons, permittivity and Born charges with their ground state (8 atoms, 75 k-points, further k-points of its own for the field's response): 25 s on 4 vCPUs (AMD EPYC).", "pydefect, finite-size charge corrections, 8 runs: 2 to 4 s each on 4 vCPUs, summing to 21 s.", "Its runs, timed or not, include those on the perfect crystal, and the semilocal search for the defect's structures."]}}